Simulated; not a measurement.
{"formula": "Sc3NiAg", "space_group": "Fmmm", "property": "optical response and colour of a metal", "method": {"name": "r²SCAN", "program": "dft", "known_error": "In our tests on 21 metals, its reflectance near 633 nm missed the measured one by 4 percentage points in the median, but by 19 to 28 in copper, TiN and AuAl₂, and in an earlier test by 38 in VN."}, "notes": ["The spectrum is that of independent particles, without local fields or spin–orbit coupling. The free electrons' damping isn't calculated, but taken as 0.1 eV. The transitions between bands are smeared by 0.1 eV, and their lifetimes, which would smooth peaks and dips, are left out.", "A reflectance is a flat surface's at normal incidence, and the colour is that of its mirror reflection in daylight. They and ε are means over polarisations. The film is free-standing and has that mean ε, and the sunlight is AM1.5G. The sphere is far smaller than the wavelength, and a value for a range is a mean over photon energy. The dip is the lowest clear local minimum from 390 to 750 nm, and its place is only rough.", "r²SCAN puts the filled d bands of Ag too high, so any transitions from them begin too low, in a true metal by some tenths of an eV.", "The lowest plasmon is taken as the first energy at which ε₁ rises through zero with an ε₂ under 2, or under 5 if that zero is sharp. The strongest peak of energy loss can lie far higher. Over 8 eV ε₁ often grazes zero, so the plasmon can be many eV wide, and another zero could have counted. Its energy hasn't been tested against measurement."], "values": {"unscreened_plasma_energy_of_free_electrons_eV": 2.94, "least_unscreened_plasma_energy_over_polarisations_eV": 2.26, "polarisation_of_plasmon_and_onset": "along a", "lowest_plasmon_eV": 12.37, "interband_onset_eV": null, "reflectance_percent": {"450 nm": 43, "550 nm": 43, "633 nm": 54, "650 nm": 55}, "permittivity_at_633_nm": {"ε1": -4.1, "ε2": 12}, "dip_in_reflectance": {"wavelength_nm": 520, "reflectance_percent": 42}, "interband_ε2": {"0.5 eV": 89, "0.75 eV": 43, "1 eV": 35, "1.25 eV": 27, "1.5 eV": 20, "2 eV": 11, "3 eV": 11, "5 eV": 6.3}, "plasmonic_quality_−ε1/ε2_at_633_nm": 0.35, "colour_CIELAB": {"L*": 73, "a*": 7, "b*": 2, "C*": 7}, "sunlight_absorbed_by_an_opaque_piece_percent": 42, "daylight_through_a_10_nm_film_percent": 39, "width_of_hyperbolic_range_eV": 0.0, "absorption_of_a_small_sphere_in_water_um2_per_um3": {"400 to 700 nm": 21, "700 to 1350 nm": 6.1}, "mean_interband_ε2_from_800_to_2500_nm": 38}, "structure": {"cell": {"a": 5.928, "b": 8.872, "c": 14.917}, "sites": [["Sc", "8i", 0, 0, 0.1994], ["Sc", "16m", 0, 0.1902, 0.392], ["Ni", "8f", 0.25, 0.25, 0.25], ["Ag", "8g", 0.219, 0, 0]], "relaxed_in": "r²SCAN", "starting_structure": "a calculated one from the Alexandria database"}, "ground_state": {"method": "r²SCAN", "program": "dft", "energy_above_hull_meV_per_atom": 87, "magnetic_order": "none"}, "notes_on_the_results": {"notes": ["The free electrons' plasma energy is 2.94 eV (3.9 along a, 2.4 along b and 2.3 along c). The plasmon is given for light polarised along a, where the crystal conducts best. That polarisation's ε₁ first rises through zero at 4.68 eV, but with an ε₂ of 6.1 that is too damped to count as a plasmon. The lowest zero that is sharp, or has little loss, is the plasmon at 12.37 eV.", "Up to 8 eV, the mean ε₂ of the transitions between bands has a local peak of 7.3 at 5.6 eV. For light polarised along a, the ε₂ of the transitions between bands is already over 1 at 0.3 eV, the lowest energy that is looked at, so no onset is given. A clear window, in which it stays under 1 just above the plasmon, is looked for only where the plasmon lies under 5 eV.", "At 633 nm, depending on the polarisation, it reflects 52% along a, 53% along b and 57% along c, a contrast of 5 points.", "Between 0.5 and 5 eV, a small sphere of it in water absorbs with its most prominent peak at 4.44 eV, where its cross-section for each volume is 75 μm² per μm³ and ε is −1.2 + 5.1i for the polarisation that absorbs most. The sphere's plasmon needs ε₁ near −3.5 and a small ε₂.", "From 2.18 eV to 3.38 eV, ε₁ is negative for one polarisation and positive for another, and that is the widest of several such stretches. But to count as hyperbolic it has to be larger in size than ε₂ in both, and no such range is 0.05 eV wide. Within that stretch it comes nearest at 2.23 eV, where ε is −1.5 + 11i along a, −1.6 + 11i along b and 1.1 + 8.0i along c."]}, "run_times": {"this_property": ["r²SCAN single point with independent-particle optics (10 atoms, 300 k-points, 150-point k-mesh for the optics, 169 bands, k·p interpolation between the k-points): 3.9 min on 4 vCPUs (Intel Xeon)."]}}